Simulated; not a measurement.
{"property": "how strain changes a hop's barrier", "host": "rutile SnO2", "formula": "SnO2", "defect": "an interstitial As", "symbol": "As_i", "method": "Plane-wave PAW DFT, in a supercell of 120 sites with one k-point away from Γ, Gaussian smearing of 0.01 eV and no symmetry, at 0 K and without vibrations, dispersion or spin–orbit coupling. The starts are the lowest form and the highest saddle of the lowest path for long-range travel that a search with elastic bands had found in r²SCAN, without strain and with an older build. r²SCAN relaxed the atoms to 0.005 eV/Å without strain, and to 0.01 at each strain of the series. The saddle, to twice those forces, came from a minimum-mode search that tested its curvature and order once but not its ends, and was mostly followed by relaxations across that mode and our own Newton steps along it. HSE06 and PBEsol each moved the atoms again, without strain. Each method has its own lattice and elastic constants, and its cutoff's middle is 570 eV in r²SCAN, 510 eV in HSE06 and 510 eV in PBEsol. Each relaxed cell was searched for lower electronic states. A strained one starts from the unstrained structure and magnetic order, so another form may come lower under strain. Dipoles come from the stress less the perfect supercell's, averaged over the defect's own symmetry. Charged formation energies have Kumagai and Oba's correction, with r²SCAN's static permittivity and its slope in the strain. Their dipoles take the band edge's own slope, in place of the program's estimated offset. A barrier is a plain difference of energies.", "known_error": "This kind missed its check against measurements. The main methods missed five measured migration volumes, all small, by 93% of their mean size on average. Only one was in a host with a gap, germanium, where r²SCAN has the right sign but over twice the size. No saddle's anisotropy was checked. A migration volume can depend on the supercell's size, mostly in oxides and Ge. In r²SCAN a larger supercell changed 13 of 77 migration volumes by over 10% and 0.5 Å³, with a median of 19% among those. Ten of them were among the 32 in oxides, and two among the five in Ge.", "definitions": "Strain and stress are positive in tension. The conventional cell's a lies along x and its b in the plane of x and y, and tensors are listed as xx, yy, zz, yz, xz and xy. The elastic dipole is minus the formation energy's slope in the strain, with the atoms' chemical potentials fixed. The relaxation volume is that energy's slope in the pressure, where 1 Å³ is 6.24 meV/GPa. It's the crystal's change of volume at a fixed number of sites. An atom's listed neighbours are only its nearest, and may leave out bonds that are over about a tenth longer. A charged defect's values depend on where its electrons go, and have the Fermi level tied to the valence band's top unless they name the conduction band. Where a strain splits either edge, dipoles and slopes take its mean. The barrier is the saddle's energy over the lowest form's, which needn't lie beside it, and leaves out the defect's formation. The migration dipole is the saddle's less the mean over the lowest form's orientations, and a positive migration volume means that pressure raises the barrier. Under biaxial strain the crystal is a film on the named plane with a free face, and under uniaxial stress a bar along the named direction with free sides, both by linear elasticity. Slopes are for the printed orientation under each equivalent plane or direction. The series takes at each sign the one that lowers the energy most, as if the defect could turn, and does so for the form and the saddle separately, so it gives the easiest copy of this hop, which needn't be enough for long-range travel. The barrier's slopes hold only while a strain splits the lowest form's orientations by less than kT.", "notes": ["In the search its energy depended noticeably on the supercell's size.", "Another path's top lay within 0.15 eV of this saddle, and could come lower under strain.", "This charge needn't be the stable one at a given Fermi level.", "The series changes the barrier by more than the margin at which the search met another saddle on this path and another form. No such rival was strained, so at the larger strains this needn't be the barrier to travel."], "host_crystal": {"space_group": "P4_2/mnm", "a_b_c_Å": {"r²SCAN": [4.76, 4.76, 3.201], "HSE06": [4.755, 4.755, 3.188], "PBEsol": [4.769, 4.769, 3.212]}, "volume_per_atom_Å3": {"r²SCAN": 12.08, "HSE06": 12.01, "PBEsol": 12.18}, "bulk_modulus_GPa": {"r²SCAN": 203, "HSE06": 206, "PBEsol": 187}, "elastic_constants_in_r²SCAN_GPa": {"C11": 255, "C12": 174, "C13": 152, "C33": 437, "C44": 100, "C66": 205}, "band_gap_eV": {"r²SCAN": 1.78, "HSE06": 2.94, "PBEsol": 0.92}, "gap_under_pressure_meV_per_GPa": {"r²SCAN": 53.5, "HSE06": 55.0, "PBEsol": 53.6}}, "lowest_form": {"charge": 3, "net_spin_μB": 0, "structure_in_r²SCAN": {"point_group_within_0.1_Å": "m", "in_words": "One As has 3 O at 1.74 to 1.79 Å, and lies 0.68 Å from a site of Sn, which in the perfect crystal has 6 neighbours at a mean 2.06 Å. One Sn lies between the sites, with 4 O at 1.94 to 2.04 Å and 1 As at 2.60 Å. The host's other largest moves are O by 0.32 Å.", "nearest_atoms_Å": ["As -1.30 -0.08 0.00", "Sn 1.30 0.08 0.00", "O -2.26 1.38 0.00", "O -1.73 -0.87 1.55", "O -1.72 -0.87 -1.55", "O 0.83 -1.81 0.00", "O 2.71 1.50 0.00", "O 0.54 0.94 1.69", "O 0.54 0.94 -1.69"]}, "Bader_charges_and_volumes_in_r²SCAN": "As +1.86 e and 10.8 Å³; Sn +2.45 e and 9.9 Å³; the perfect host's O -1.31 e and 13.2 Å³; the perfect host's Sn +2.63 e and 9.9 Å³", "elastic_dipole_eV": {"r²SCAN": [18.7, 27.1, 15.3, 0.0, 0.0, 3.1], "HSE06": [19.7, 27.1, 15.6, 0.0, 0.0, 3.2], "PBEsol": [16.5, 25.0, 14.3, 0.0, 0.0, 2.6]}, "relaxation_volume_Å3": {"r²SCAN": 17.0, "HSE06": 17.2, "PBEsol": 16.9}, "relaxation_volume_with_the_Fermi_level_at_the_conduction_band_Å3": {"r²SCAN": 42.7, "HSE06": 43.6, "PBEsol": 42.7}}, "saddle": {"charge": 3, "net_spin_μB": 0, "structure_in_r²SCAN": {"point_group_within_0.1_Å": "mm2", "in_words": "One As lies between the sites, with 4 O at 1.85 to 1.95 Å and 1 Sn at 2.52 Å. One Sn lies between the sites, with 2 O at 1.93 Å, 2 O at 2.18 to 2.21 Å and 1 As at 2.52 Å. A site of Sn, which in the perfect crystal has 6 neighbours at a mean 2.06 Å, is empty, with 2 O at 1.99 to 2.00 Å and 4 O at 2.38 to 2.42 Å from its middle. The host's other largest moves are O by 0.39 Å, O by 0.38 Å, O by 0.36 Å and O by 0.36 Å.", "nearest_atoms_Å": ["Sn 0.82 0.86 0.00", "As -0.92 -0.95 0.00", "O -1.00 -1.01 1.85", "O -1.00 -1.01 -1.85", "O 1.13 1.12 1.88", "O -1.18 -2.87 0.00", "O 1.13 1.12 -1.88", "O -2.85 -1.21 0.00", "O 1.61 -1.21 0.00", "O -1.24 1.57 0.00"]}, "Bader_charges_and_volumes_in_r²SCAN": "As +1.85 e and 10.0 Å³; Sn +2.41 e and 10.4 Å³", "elastic_dipole_eV": {"r²SCAN": [16.8, 16.8, 34.4, 0.0, 0.0, 14.1], "HSE06": [17.4, 17.4, 34.6, 0.0, 0.0, 12.9], "PBEsol": [15.4, 15.4, 32.7, 0.0, 0.0, 14.2]}, "relaxation_volume_Å3": {"r²SCAN": 15.8, "HSE06": 15.8, "PBEsol": 15.7}, "relaxation_volume_with_the_Fermi_level_at_the_conduction_band_Å3": {"r²SCAN": 41.5, "HSE06": 42.3, "PBEsol": 41.4}}, "hop": {"largest_moves_between_its_ends": "Sn by (-1.1, 1.1, 0.0) Å and As by (0.9, -0.9, 0.0) Å", "barrier_eV": {"r²SCAN": 1.63, "HSE06": 1.69, "PBEsol": 1.38}, "migration_dipole_eV": {"r²SCAN": [-6.0, -6.0, 19.1, 0.0, 0.0, 14.1], "HSE06": [-5.9, -5.9, 19.1, 0.0, 0.0, 12.9], "PBEsol": [-5.4, -5.4, 18.4, 0.0, 0.0, 14.2]}, "migration_volume_Å3": {"r²SCAN": -1.2, "HSE06": -1.3, "PBEsol": -1.2}, "slopes_of_the_barrier": {"meV_per_%_of_biaxial_strain": {"(0 0 1)": {"r²SCAN": 253, "HSE06": 249, "PBEsol": 238}}, "meV_per_%_of_strain_under_uniaxial_stress": {"[1 0 0], [0 1 0]": {"r²SCAN": 51, "HSE06": 52, "PBEsol": 46}}}, "classical_rates_with_an_assumed_prefactor_of_1e13_per_s": {"at_400_°C": {"log10_of_hops_per_s": {"r²SCAN": 0.8, "HSE06": 0.3, "PBEsol": 2.7}, "factor_at_1_GPa_of_pressure": {"r²SCAN": 1.1, "HSE06": 1.2, "PBEsol": 1.1}, "range_of_the_methods_in_decades": 2.3}}}, "agreement_of_the_methods": "Each of the defect's volumes and slopes has 3 methods. Of the 7 that aren't close to zero, they agree on every sign, and their range is a median 2% of the largest size.", "series_in_r²SCAN": {"hydrostatic_pressure": {"volume_change_%": [-1.5, 0.0, 1.5], "pressure_GPa": [3.18, 0.0, -2.92], "lowest_form": {"mean_distance_from_As_to_its_3_nearest_O_Å": [1.772, 1.775, 1.778]}, "saddle": {"mean_distance_from_As_to_its_4_nearest_O_Å": [1.896, 1.898, 1.898]}, "barrier_eV": [1.612, 1.632, 1.655]}, "biaxial_strain_on_(0 0 1)": {"strain_%": [-2.0, -1.0, 0.0, 1.0, 2.0], "stress_GPa": [-6.9, -3.34, 0.0, 3.11, 6.0], "volume_change_per_unit_strain": 1.31, "lowest_form": {"mean_distance_from_As_to_its_3_nearest_O_Å": [1.77, 1.773, 1.775, 1.78, 1.786]}, "saddle": {"mean_distance_from_As_to_its_4_nearest_O_Å": [1.897, 1.898, 1.898, 1.896, 1.894]}, "barrier_eV": [1.128, 1.378, 1.632, 1.882, 2.124]}, "uniaxial_stress_along_[1 0 0]_unless_another_is_named": {"strain_%": [-1.0, 0.0, 1.0], "stress_GPa": [-1.27, 0.0, 1.29], "volume_change_per_unit_strain": 0.26, "lowest_form": {"direction": ["[1 0 0]", null, "[0 1 0]"], "mean_distance_from_As_to_its_3_nearest_O_Å": [1.777, 1.775, 1.778]}, "saddle": {"mean_distance_from_As_to_its_4_nearest_O_Å": [1.898, 1.898, 1.897]}, "barrier_eV": [1.647, 1.632, 1.742]}}, "run_times": ["r²SCAN relaxation and search for lower states of the perfect supercell, in the DFT code (120 atoms): 69 s on 8 vCPUs (AMD EPYC).", "r²SCAN relaxation and search for lower states, in the DFT code (121 atoms): 326 s on 8 vCPUs (AMD EPYC).", "r²SCAN relaxations and searches for lower states under strain of the perfect supercell, in the DFT code, 4 runs (120 atoms): 148 to 257 s each on 8 vCPUs (AMD EPYC, Intel Xeon).", "r²SCAN relaxations and searches for lower states under strain, in the DFT code (121 atoms): 1,833 s on 8 vCPUs (Intel Xeon).", "r²SCAN saddle search and search for lower states, in the DFT code (121 atoms): 1,361 s on 8 vCPUs (Intel Xeon).", "r²SCAN saddle searches and searches for lower states under strain, in the DFT code (121 atoms): 1,878 s on 8 vCPUs (Intel Xeon).", "HSE06 relaxation and search for lower states of the perfect supercell, in the DFT code (120 atoms): 27 s on one H200.", "HSE06 relaxation and search for lower states, in the DFT code (121 atoms): 24 s on one H100.", "HSE06 saddle search and search for lower states, in the DFT code (121 atoms): 25 s on one H100.", "PBEsol relaxation and search for lower states of the perfect supercell, in the DFT code (120 atoms): 44 s on 8 vCPUs (AMD EPYC).", "PBEsol relaxation and search for lower states, in the DFT code (121 atoms): 165 s on 8 vCPUs (Intel Xeon).", "PBEsol saddle search and search for lower states, in the DFT code (121 atoms): 206 s on 8 vCPUs (Intel Xeon)."]}